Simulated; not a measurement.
{"formula": "Ca2Ti2O5Se2", "space_group": "C2/m", "property": "refractive index and optical absorption", "method": {"name": "r²SCAN by independent particles, moved to HSE06's gap, without excitons, local fields, phonons or spin–orbit coupling", "program": "dft", "known_error": "In our tests on 54 crystals with direct gaps over 1.2 eV, it missed the refractive index measured below the gap by 3% on average, while Abbe numbers were about a quarter too high, and absorption near the edge was often only half the measured."}, "notes": ["Coordinates of k are in the reciprocal axes of the conventional cell."], "caution": "Some of these results are doubtful; see the notes after them.", "values": {"refractive_index_at_long_wavelengths": 2.26, "electronic_permittivity": 5.11, "refractive_index_at_589_nm": 2.41, "refractive_index_at_589_nm_by_polarisation": {"along b": 2.32, "at 23° from a": 2.34, "at 20° from c": 2.57}, "birefringence_at_long_wavelengths": 0.209, "birefringence_at_589_nm": 0.253, "abbe_number": null, "onset_of_direct_absorption_at_1_per_μm_eV": 2.3, "onset_above_band_gap_eV": 1.34, "onset_of_direct_absorption_at_10_per_μm_eV": 3.72, "direct_absorption_at_589_nm_per_μm": 0.73, "efficiency_of_an_ideal_solar_cell_0.5_μm_thick_by_direct_absorption_percent": 6.1}, "structure": {"cell": {"a": 5.333, "b": 5.327, "c": 12.468, "beta": 92.86}, "sites": [["Ca", "4i", 0.455, 0, 0.6976], ["Ti", "4i", 0.0169, 0, 0.1439], ["O", "2a", 0, 0, 0], ["O", "8j", 0.2283, 0.2518, 0.8133], ["Se", "4i", 0.0652, 0, 0.4119]], "relaxed_in": "r²SCAN", "starting_structure": "a calculated one from the Alexandria database"}, "ground_state": {"method": "r²SCAN", "program": "dft", "energy_above_hull_meV_per_atom": 102, "magnetic_order": "none"}, "notes_on_the_results": {"notes": ["Every transition is moved up by 0.82 eV, which makes the least direct gap 1.52 eV, as in HSE06. The band gap in HSE06 is 0.96 eV, and without phonons nothing is absorbed between the two.", "The transition across r²SCAN's least direct gap, at the zone-boundary point k = (0, 0, 0.5), is forbidden or nearly so: its Kane energy 2|p|²/m is under 0.01 eV. The first transition at that point whose mean Kane energy is 1 eV or more lies 2.51 eV higher.", "Direct absorption that is under 1 per μm, but can still matter in a thick piece, begins at the least direct gap of 1.52 eV.", "Some polarisation reaches 1 per μm at 2.08 eV, and at 2.59 eV all of them do, a spread of 0.51 eV. The first polarisation lies at 37° from c and the last at 42° from a, 88° apart. In between, the strongest absorption falls back to 0.94 per μm, at 2.26 eV.", "Up to 9 eV, the mean ε₂, smoothed by 0.1 eV, has peaks of 1.2 at 3.8 eV and 7.2 at 6.2 eV.", "Light of 589 nm lies above the direct gap, so the index there is the real part of a complex one, which we haven't tested and which can change fast with the wavelength. The mean index rises by 0.0865 from 656 to 486 nm, for an Abbe number of 16.3, which doesn't count, since the crystal absorbs at or near those wavelengths.", "Sunlight (AM1.5G) offers 50.5 mA/cm² above the band gap of 0.96 eV, of which a film 500 nm thick on a mirror, with no reflection at its front, absorbs 10.6 by direct transitions. With only the radiative loss of a perfect absorber with that gap, a film's efficiency would be 6.1%. With so indirect a gap a real film also absorbs with a phonon's help, as silicon does, and could be far more efficient. That is as uncertain as the absorption near the edge.", "The shift exceeds the gap that it corrects, so the strength of the absorption near the edge is uncertain.", "The onsets share the error of HSE06's gap. In our tests on 27 semiconductors to which it gave under 1 eV, HSE06 missed the measured gap by 0.2 eV on average.", "The remaining notes are on the crystal's structure and ground state.", "In r²SCAN, a gap as narrow as this crystal's is often half the real one, or less."]}, "run_times": {"this_property": ["HSE06 single point with band energies (11 atoms, 98 k-points, bands at 5 k-points): 27 s on 16 vCPUs (AMD EPYC).", "HSE06 single point (11 atoms, 98 k-points): 15 s on 16 vCPUs (AMD EPYC).", "r²SCAN single point with independent-particle optics (11 atoms, 192 k-points, 110 bands, k·p interpolation between the k-points): 80 s on 4 vCPUs (AMD EPYC).", "r²SCAN single point with independent-particle optics (11 atoms, 192 k-points, 1 k-point for the optics, 36 empty bands): 26 s on 4 vCPUs (AMD EPYC).", "Together these used 18 vCPU-minutes."]}}